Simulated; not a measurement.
{"formula": "NiRhSe6", "space_group": "P-1", "property": "magnetic ground state among collinear orders", "method": {"name": "r²SCAN", "program": "dft", "known_error": "On insulators without a U in our tests, it told rightly whether a magnet has a net moment or is an antiferromagnet in 124 of 135, missed measured ordered moments by 0.4 μB on average, and gave an order to 9 of 22 that really have none. Its competing phases and elements may have used any of our builds. Put on one zero, their energies agreed within 0.13 meV per atom in nine of ten, but about one magnetic run in fifty ended in another state."}, "notes": ["The moments are spins alone, and a site's is that within a sphere whose radius is about 0.4 of its atom's shortest bond.", "A label such as Se3 counts that element's sites, in the structure's order."], "caution": "Some of these results are doubtful; see the notes after them.", "values": {"magnetic_order": "antiferromagnetic", "kind_of_order_is_decided_in_this_method": true, "net_moment_μB_per_formula_unit": 0.0, "site_moments_μB": {"Rh": [0.08, -0.08], "Se3": [0.17, -0.17]}, "list_of_orders": [{"order": "the ground state's order (spins opposed in all of the Se3–Se3 pairs at 4.04 Å, none at 4.98 Å and all at 5.32 Å)", "energy_meV_per_magnetic_atom": -10.7}, {"order": "spins opposed in all of the Se3–Se3 pairs at 4.04 Å, all at 4.98 Å and all at 5.32 Å", "energy_meV_per_magnetic_atom": -6.0}, {"order": "spins opposed in all of the Se3–Se3 pairs at 4.04 Å, none at 4.98 Å and none at 5.32 Å", "energy_meV_per_magnetic_atom": -5.8}, {"order": "spins opposed in none of the Se3–Se3 pairs at 4.04 Å, none at 4.98 Å and all at 5.32 Å", "energy_meV_per_magnetic_atom": -4.6}, {"order": "parallel spins", "energy_meV_per_magnetic_atom": 0}]}, "structure": {"cell": {"a": 5.79, "b": 5.815, "c": 5.981, "alpha": 100.57, "beta": 110.82, "gamma": 91.37}, "sites": [["Ni", "1a", 0, 0, 0], ["Rh", "1e", 0.5, 0.5, 0], ["Se", "2i", 0.0643, 0.3411, 0.8799], ["Se", "2i", 0.3215, 0.8622, 0.8794], ["Se", "2i", 0.4433, 0.3425, 0.5658]], "relaxed_in": "r²SCAN", "starting_structure": "a calculated one from the Alexandria database"}, "ground_state": {"method": "r²SCAN", "program": "dft", "energy_above_hull_meV_per_atom": 83}, "notes_on_the_results": {"notes": ["By their coarse meshes of k-points, the list's energies can be several meV off.", "Spins are parallel out to 2.29 Å, and opposed in all of the Se3–Se3 pairs at 4.03 Å and in none at 4.98 Å. The spins form alternating (−1 1 2) layers, 2.4 Å apart.", "This is the lowest state found from 17 collinear starts. The list's distances and energies, per magnetic atom, are from rougher runs with fewer k-points, on the structure relaxed from parallel spins. With the two compared states relaxed and with the full k-points, this state lies 10.9 meV per magnetic atom below parallel spins. The list leaves out further states, from −4.4 up. In the list, the state at 0 is a metal. The atoms that count as magnetic here are 1/3 of the Se.", "In r²SCAN, a gap as narrow as this crystal's is often half the real one, or less."]}}